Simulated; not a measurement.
{"formula": "BaMnO3", "space_group": "P6_3/mmc", "property": "electronic permittivity and Born charges", "method": {"name": "HSE06 perturbation theory, with the ions held, on the structure from r²SCAN+U (U = 1.7 eV on Mn), in its magnetic order", "program": "dft", "known_error": "In our tests of HSE06 on 15 magnetic insulators, beside four in which it gave no value or didn't finish, the electronic permittivity was typically 6% from the measured one, and no crystal's mean error was much over 10%, except in two compounds of Eu, whose values were 20 and 51% too high."}, "notes": ["The indices and the reflectance, at normal incidence, hold well below the gap and above the vibrations, and the polarisability is by Clausius and Mossotti's relation. A single permittivity is a mean over directions, and the single index and the reflectance follow from the mean electronic permittivity. The principal indices are listed lowest first, and the birefringence is their spread.", "Tensors have x along a and y in the plane of a and b, and a Born tensor is that of the atom at its site's listed position, with a row for each direction of the field. An element's sites are numbered in the structure's order.", "The structure's stability wasn't tested in HSE06.", "The remaining notes are on the crystal's structure and ground state.", "In our tests on oxides, the gap in r²SCAN with a U missed measured ones by 0.5 eV on average, and was about as often too wide as too narrow.", "r²SCAN+U can choose the wrong magnetic order, or give one to a crystal that really has none."], "structure": {"cell": {"a": 5.682, "c": 18.809}, "sites": [["Ba", "2a", 0, 0, 0], ["Ba", "2b", 0, 0, 0.25], ["Ba", "4f", "1/3", "2/3", 0.1278], ["Mn", "4f", "1/3", "2/3", 0.5531], ["Mn", "4f", "1/3", "2/3", 0.6849], ["O", "6g", 0.5, 0, 0], ["O", "6h", 0.5178, 0.0356, 0.25], ["O", "12k", 0.1866, 0.3732, 0.6205]], "relaxed_in": "r²SCAN+U (U = 1.7 eV on Mn)", "starting_structure": "a measured one from the Crystallography Open Database"}, "values": {"electronic_permittivity": 5.04, "refractive_index": 2.25, "principal_refractive_indices": [2.113, 2.113, 2.49], "birefringence": 0.377, "reflectance_below_the_gap": 0.147, "electronic_polarisability_Å3_per_formula_unit": 9.01, "electronic_permittivity_tensor": [[4.46, 0, 0], [0, 4.46, 0], [0, 0, 6.2]], "born_charges_e": [{"site": "Ba1", "mean": 3.04, "tensor": [[3.27, 0, 0], [0, 3.27, 0], [0, 0, 2.57]]}, {"site": "Ba2", "mean": 3.09, "tensor": [[3.27, 0, 0], [0, 3.27, 0], [0, 0, 2.72]]}, {"site": "Ba3", "mean": 2.87, "tensor": [[2.95, 0, 0], [0, 2.95, 0], [0, 0, 2.7]]}, {"site": "Mn1", "mean": 4.8, "tensor": [[4.27, 0, 0], [0, 4.27, 0], [0, 0, 5.85]]}, {"site": "Mn2", "mean": 3.52, "tensor": [[1.9, 0, 0], [0, 1.9, 0], [0, 0, 6.74]]}, {"site": "O1", "mean": -2.9, "tensor": [[-1.48, 0, 0], [0, -4.3, -1.67], [0, -2.28, -2.93]]}, {"site": "O2", "mean": -2.24, "tensor": [[-1.3, 0, 0], [0, -2.23, 0], [0, 0, -3.21]]}, {"site": "O3", "mean": -2.17, "tensor": [[-1.32, 0, 0], [0, -2.29, 0.08], [0, -0.21, -2.91]]}]}, "ground_state": {"method": "r²SCAN+U", "program": "dft", "energy_above_hull_meV_per_atom": 0, "magnetic_order": "antiferromagnetic"}, "run_times": {"this_property": ["HSE06 single point (40 atoms, 9 k-points, spin-polarised): 58 s on 16 vCPUs (AMD EPYC).", "HSE06 DFPT permittivity and Born charges with their ground state (40 atoms, 9 k-points, spin-polarised): 15 min on 32 vCPUs (AMD EPYC).", "Together these used 8.3 vCPU-hours."]}}